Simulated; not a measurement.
{"formula": "Li2YBiTe4", "space_group": "P2/m", "property": "relaxed structure and formation energy", "method": {"name": "r²SCAN+rVV10", "program": "dft"}, "notes": ["A learned potential took the relaxation's first steps, and DFT finished it. No distortion of lower symmetry was looked for, except any that an order of spins or orbitals brings, so the crystal may be unstable against one.", "The values with spin–orbit coupling rest on a further run, with no atom moved. All the others leave it out. In our tests on four compounds of Pb, formation energies lay 0.12 eV per atom below measured enthalpies on average without the coupling, and 0.03 below with it.", "The hull is built from a list of measured and predicted phases of these elements, in the same method. Most of those were relaxed by a learned potential and then loosely by DFT, which in a few left the potential's cell as it was.", "In our tests the cohesive energies of 22 transition metals missed by 0.4 eV per atom on average, and a compound carries its elements' errors in proportion.", "Without spin–orbit coupling, which lowers free atoms of Tl, Pb, Bi and Po, the cohesive energy is too high.", "A label such as Li1 counts that element's sites, in the structure's order.", "The formation energy is relative to bcc Li, hcp Y (ferromagnetic in r²SCAN+rVV10, unlike the real metal; the moments lower that metal by about 40 meV per Y atom), rhombohedral Bi and trigonal Te.", "Our list of phases has no other structure of this formula, so none was compared.", "Without spin–orbit coupling, the gap in r²SCAN+rVV10 of a compound of Pb, Bi or Po can be far wider than the real one, as it is in PbTe and Bi₂Te₃.", "With spin–orbit coupling a gap in r²SCAN+rVV10 is usually too narrow, so it needn't be nearer the real one than the gap without."], "structure": {"cell": {"a": 7.476, "b": 4.348, "c": 7.565, "beta": 109.72}, "sites": [["Li", "1a", 0, 0, 0], ["Li", "1f", 0, 0.5, 0.5], ["Y", "1e", 0.5, 0.5, 0], ["Bi", "1g", 0.5, 0, 0.5], ["Te", "2m", 0.2439, 0, 0.7505], ["Te", "2n", 0.2393, 0.5, 0.2428]], "relaxed_in": "r²SCAN+rVV10", "before_relaxation": {"source": "a calculated one from the Alexandria database", "space_group": "P2/m", "cell": {"a": 7.51, "b": 4.385, "c": 7.617, "beta": 109.75}, "sites": [["Li", "1a", 0, 0, 0], ["Li", "1f", 0, 0.5, 0.5], ["Y", "1e", 0.5, 0.5, 0], ["Bi", "1g", 0.5, 0, 0.5], ["Te", "2m", 0.2435, 0, 0.7511], ["Te", "2n", 0.2384, 0.5, 0.2422]]}}, "values": {"formation_energy_eV_per_atom": -1.06, "energy_above_hull_meV_per_atom": 10, "cohesive_energy_eV_per_atom": 3.58, "band_gap_eV": 1.61, "gap_is_direct": false, "least_direct_gap_eV": 1.82, "density_g_per_cm3": 5.9, "volume_Å3_per_atom": 28.93, "magnetic_order": "none", "formation_energy_with_spin_orbit_eV_per_atom": -1.023, "band_gap_with_spin_orbit_eV": 1.09, "least_direct_gap_with_spin_orbit_eV": 1.12, "dimensions_of_bonding": 3, "is_polar": false, "nearest_neighbours_Å": {"Li–Te": 3.01, "Y–Te": 3.08, "Bi–Te": 3.12}, "neighbours": {"Li1": "6 Te (4 at 3.01 and 2 at 3.04 Å) [LiTe₆ octahedron]", "Li2": "6 Te (4 at 3.05 and 2 at 3.06 Å) [LiTe₆ octahedron]", "Y": "6 Te (4 at 3.08 and 2 at 3.10 Å) [YTe₆ octahedron]", "Bi": "6 Te at 3.12 Å [BiTe₆ octahedron]", "Te1": "3 Li (1 at 3.04 and 2 at 3.05 Å), 2 Y at 3.08 Å and 1 Bi at 3.12 Å", "Te2": "3 Li (2 at 3.01 and 1 at 3.06 Å), 1 Y at 3.10 Å and 2 Bi at 3.12 Å"}, "lowest_mixture_of_other_formulas": [{"formula": "LiYTe2", "space_group": "R-3m", "share_of_atoms": 0.5, "formation_energy_eV_per_atom": -1.532, "structure_is_by_analogy": true}, {"formula": "Bi2Te3", "space_group": "R-3m", "share_of_atoms": 0.312, "formation_energy_eV_per_atom": -0.268, "structure_is_from": "the Materials Project"}, {"formula": "Li2Te", "space_group": "Fm-3m", "share_of_atoms": 0.188, "formation_energy_eV_per_atom": -1.178, "structure_is_from": "the Materials Project"}], "energy_above_that_mixture_meV_per_atom": 10}, "notes_on_the_results": {"notes": ["Through its 6 Te, Li1 shares edges with 6 Li, 4 Y and 2 Bi, and corners with 6 Bi. Through its 6 Te, Li2 shares edges with 6 Li, 2 Y and 4 Bi, and corners with 6 Y. Through its 6 Te, Y shares edges with 6 Li, 2 Y and 4 Bi, and corners with 6 Li. Through its 6 Te, Bi shares edges with 6 Li, 4 Y and 2 Bi, and corners with 6 Li.", "No moments survive from a start with parallel spins.", "The band gap is indirect, from the zone-boundary point k = (0, 0.5, 0) to the zone-boundary point k = (0.5, 0, 0). The least direct gap lies at the zone-boundary point k = (0, 0, 0.5). Here k is in the reciprocal axes of the conventional cell."], "on_the_method": {"known_error": "On compounds with a large volume per atom in our tests, it missed measured formation enthalpies by 0.06 eV per atom and volumes by 1.7% on average. Its competing phases and elements may have used any of our builds. Put on one zero, their energies agreed within 0.13 meV per atom in nine of ten, but about one magnetic run in fifty ended in another state."}}, "run_times": {"relaxation_and_ground_state": ["The learned potential PET-MAD, first guess at the structure, which DFT may not use (8 atoms): 7 s on 4 vCPUs (AMD EPYC).", "r²SCAN+rVV10 single point, 3 runs (8 atoms): from 9 s (32 k-points) to 18 s (48 k-points, spin-polarised) on 4 vCPUs (Intel Xeon), summing to 38 s.", "r²SCAN+rVV10 relaxation (8 atoms, 48 k-points, 5 steps): 9 s on 16 vCPUs (Intel Xeon).", "r²SCAN+rVV10 single point with band energies (8 atoms, 48 k-points, bands at 110 k-points): 9 s on 16 vCPUs (Intel Xeon).", "r²SCAN+rVV10 single point with band energies (8 atoms, 48 k-points, bands at 54 k-points): 28 s on 4 vCPUs (Intel Xeon).", "r²SCAN+rVV10+SOC single point with band energies, 2 runs (8 atoms, 32 k-points): 8 s (with a search for the band edges over many further k-points) and 10 s (bands at 12 k-points) on 16 vCPUs (Intel Xeon).", "Together these used 14 vCPU-minutes."]}}